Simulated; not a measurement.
{"formula": "CeGdO2S", "space_group": "P3m1", "property": "Mössbauer parameters", "of": {"nucleus": "155Gd"}, "method": {"name": "r²SCAN", "program": "dft", "known_error": "In our tests its isomer shifts missed 17 measured ones by 0.02 mm/s on average, of a range of 0.7."}, "notes": ["The parameters are for atoms at rest. Velocities are for the γ ray of 86.5 keV. The coupling is eQVzz, for the ground level's tabulated quadrupole moment Q of +1270 mb (Stone, IAEA, INDC(NDS)-0833, 2021).", "The isomer shift is against a source in SmPd₃, from the density at the nucleus by a straight line that is fitted to the measured shifts of 17 sites. Thirteen of those sites are in closely related silicides, and none is in an oxide. In our tests on three metals, Vzz was 0.4 to 1.6 times the measured one.", "Spin–orbit coupling is left out, which can move the gradients at and beside Ce and Gd. In our tests it moved some heavy elements' by next to nothing, and Bi's in Bi₂Se₃ by over half.", "The gradients are those of the magnetic state, whose order, uneven filling of the orbitals or slight distortion can give a site a gradient or an asymmetry that the structure's symmetry forbids.", "The remaining notes are on the crystal's structure and ground state.", "r²SCAN leaves the 4f electron of trivalent Ce at the Fermi level, which can make an insulator a metal. A partly filled 4f shell has several states in r²SCAN, and a calculation can end in one that is up to 0.1 eV per atom above the lowest.", "Beside the open 4f shell of trivalent Ce, Eu or Yb, the gap in r²SCAN usually opens at the 4f levels, and was 4 to 8 times too narrow in our tests on five oxides.", "r²SCAN can choose the wrong magnetic order, or give one to a crystal that really has none."], "caution": "The crystal's structure or ground state is in some doubt; see the notes after the results.", "values": {"sites": {"Gd": {"isomer_shift_mm_per_s": 0.54, "quadrupole_coupling_mm_per_s": 0.43, "Vzz_1e21_V_per_m2": 0.97, "asymmetry": 0, "Vzz_axis": "along c (towards a neighbouring O)"}}}, "structure": {"cell": {"a": 3.926, "c": 6.774}, "sites": [["Ce", "1a", 0, 0, 0], ["Gd", "1b", "1/3", "2/3", 0.4369], ["O", "1a", 0, 0, 0.3541], ["O", "1b", "1/3", "2/3", 0.0969], ["S", "1c", "2/3", "1/3", 0.7125]], "relaxed_in": "r²SCAN", "starting_structure": "a calculated one from the Open Quantum Materials Database"}, "ground_state": {"method": "r²SCAN", "program": "dft", "energy_above_hull_meV_per_atom": 10, "magnetic_order": "ferrimagnetic", "kind_of_order_is_decided_in_this_method": false}, "notes_on_the_results": {"notes": ["No hyperfine field is given, since in our tests at Eu and Gd its contact part was 3 to 8 times the whole measured field.", "The remaining notes are on the crystal's structure and ground state.", "The magnetic order is undecided, since the lowest states are too close to rank with confidence.", "The gap depends on the order: in r²SCAN and on the same k-points, another state, with opposed spins and no net moment, has a gap that is 0.13 eV wider."]}, "run_times": {"this_property": ["r²SCAN single point with electric field gradients (5 atoms, 576 k-points, spin-polarised): 68 s on 4 vCPUs (Intel Xeon)."]}}